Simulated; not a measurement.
{"formula": "EuSe", "space_group": "Pm-3m", "property": "band gap", "method": {"name": "HSE06, without phonons or spin–orbit coupling", "program": "our DFT code", "known_error": "In our tests on three rock-salt chalcogenides of divalent europium, HSE06's gap was 1 to 1.5 eV narrower than the measured one, and we have no test on its other compounds."}, "notes": ["The least direct gap is taken within one spin.", "With divalent europium this gap depends on the code: VASP's is usually about 0.3 eV narrower than our DFT code's.", "HSE06 with spin–orbit coupling isn't set up here for magnets.", "The remaining notes are on the crystal's structure and ground state.", "r²SCAN can make the volume of a compound of divalent Eu 5% too small."], "caution": "The crystal's structure or ground state is in some doubt; see the notes after the results.", "structure": {"cell": {"a": 3.707}, "sites": [["Eu", "1a", 0, 0, 0], ["Se", "1b", 0.5, 0.5, 0.5]], "relaxed_in": "r²SCAN+rVV10", "starting_structure": "a calculated one from the Open Quantum Materials Database"}, "values": {"band_gap_eV": 0.58, "gap_type": "indirect", "valence_top_at": "M", "conduction_bottom_at": "Γ", "least_direct_gap_eV": 0.71, "least_direct_gap_at": "M", "band_gap_with_spin_orbit_eV": null}, "measured": ["Measured on EuSe (fcc, Fm-3m): optical gap 1.8 eV (4f to 5d t2g gap).", "Measured on EuSe (cubic, Fm-3m): optical gap 1.8 eV (4f-5d transition, optical spectroscopy)."], "ground_state": {"method": "r²SCAN+rVV10", "program": "our DFT code", "energy_above_hull_meV_per_atom": 287, "band_gap_eV": 0.0, "magnetic_order": "ferromagnetic"}, "notes_on_the_results": {"notes": ["Both edges belong to the majority spin.", "The structure was relaxed as a metal's, since r²SCAN+rVV10 leaves it no gap.", "The remaining notes are on the crystal's structure and ground state.", "The crystal lies 287 meV per atom above another structure of this formula, a measured one (COD 9008634) in space group Fm-3m.", "r²SCAN puts europium's filled 4f states too high, which often closes a gap, and then makes its magnetic order unreliable. In that functional the crystal's electrons nearly fill whole bands, so the real one may well be a semiconductor.", "r²SCAN+rVV10 can choose the wrong magnetic order in a metal."]}, "run_times": {"this_property": ["Our DFT code, HSE06 single point with band energies, 3 runs (2 atoms, 250 k-points, spin-polarised): from 10 s (bands at 3 k-points) to 14 s (bands at 9 k-points) on 16 vCPUs, summing to 36 s.", "Our DFT code, PBEsol+U single point, 2 runs (2 atoms, 54 k-points, spin-polarised): 4 s each on 4 vCPUs (Intel Xeon).", "Our DFT code, PBEsol+U search for the lowest filling of the orbitals (2 atoms, 54 k-points, spin-polarised, light settings): 4 s on 4 vCPUs (Intel Xeon).", "Together these used 10 vCPU-minutes."]}}